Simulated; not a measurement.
{"formula": "AuSb2Xe2F12", "space_group": "P-1", "property": "magnetic ground state among collinear orders", "method": {"name": "r²SCAN+rVV10", "program": "dft", "known_error": "On insulators without a U in our tests, it told rightly whether a magnet has a net moment or is an antiferromagnet in 124 of 135, missed measured ordered moments by 0.4 μB on average, and gave an order to 9 of 22 that really have none. Its competing phases and elements may have used any of our builds. Put on one zero, their energies agreed within 0.13 meV per atom in nine of ten, but about one magnetic run in fifty ended in another state."}, "notes": ["The moments are spins alone, and a site's is that within a sphere whose radius is about 0.4 of its atom's shortest bond.", "A label such as F4 counts that element's sites, in the structure's order.", "The values with spin–orbit coupling rest on a further run, with no atom moved and the spins started along c. All the others leave it out.", "Without a U, the gap in r²SCAN+rVV10 of a compound with moments on an open d shell can be several times too narrow."], "caution": "Some of these results are doubtful; see the notes after them.", "structure": {"cell": {"a": 5.111, "b": 7.622, "c": 7.81, "alpha": 93.03, "beta": 89.8, "gamma": 100.1}, "sites": [["Au", "1a", 0, 0, 0], ["Sb", "2i", 0.4495, 0.6965, 0.7503], ["Xe", "2i", 0.0561, 0.7994, 0.2724], ["F", "2i", 0.1405, 0.6531, 0.8851], ["F", "2i", 0.2215, 0.2347, 0.3573], ["F", "2i", 0.277, 0.5844, 0.5517], ["F", "2i", 0.3776, 0.1726, 0.0385], ["F", "2i", 0.3584, 0.9189, 0.7014], ["F", "2i", 0.4493, 0.5132, 0.1804]], "relaxed_in": "r²SCAN+rVV10", "starting_structure": "a calculated one from the Materials Project"}, "values": {"magnetic_order": "antiferromagnetic", "kind_of_order_is_decided_in_this_method": true, "net_moment_μB_per_formula_unit": 0.0, "site_moments_μB": {"Au": [0.49, -0.49], "Xe": [0.1, -0.1], "F4": [0.08, -0.08]}, "with_spin_orbit": {"sizes_of_spin_moments_μB": {"Au": 0.48}}, "without_it_on_the_same_k_points": {"sizes_of_spin_moments_μB": {"Au": 0.5}}, "list_of_orders": [{"order": "the ground state's order (spins opposed in all of the Au–Au pairs at 5.11 Å, all at 7.62 Å and all at 7.81 Å)", "energy_meV_per_magnetic_atom": -1.1}, {"order": "spins opposed in all of the Au–Au pairs at 5.11 Å, none at 7.62 Å and all at 7.81 Å", "energy_meV_per_magnetic_atom": -1.1}, {"order": "spins opposed in all of the Au–Au pairs at 5.11 Å, all at 7.62 Å and none at 7.81 Å", "energy_meV_per_magnetic_atom": -1.0}, {"order": "spins opposed in all of the Au–Au pairs at 5.11 Å, none at 7.62 Å and none at 7.81 Å", "energy_meV_per_magnetic_atom": -0.8}, {"order": "parallel spins", "energy_meV_per_magnetic_atom": 0}]}, "ground_state": {"method": "r²SCAN+rVV10", "program": "dft", "energy_above_hull_meV_per_atom": 0}, "notes_on_the_results": {"notes": ["By their coarse meshes of k-points, the list's energies can be several meV off.", "The crystal's relaxation moved far from the starting structure.", "Spins are opposed in all of the Au–Au pairs at 5.11 Å. The spins form alternating (1 −1 1) layers, 4.0 Å apart.", "This is the lowest state found from 13 collinear starts. The list's distances and energies, per Au, are from rougher runs with fewer k-points, on the structure relaxed from parallel spins. With the full k-points, and relaxed only where that promised a gain, this state lies 1.1 meV per Au below parallel spins. Relaxing this order promised next to no gain, so its structure is the one to which the parallel start relaxed. The list leaves out further states, from −0.3 up."]}}